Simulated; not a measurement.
{"formula": "Eu2Pt3Si5", "space_group": "Ibam", "property": "optical response and colour of a metal", "method": {"name": "r²SCAN", "program": "dft", "known_error": "In our tests on 21 metals, its reflectance near 633 nm missed the measured one by 4 percentage points in the median, but by 19 to 28 in copper, TiN and AuAl₂, and in an earlier test by 38 in VN."}, "notes": ["The spectrum is that of independent particles, without local fields or spin–orbit coupling. The free electrons' damping isn't calculated, but taken as 0.1 eV. The transitions between bands are smeared by 0.1 eV, and their lifetimes, which would smooth peaks and dips, are left out.", "A reflectance is a flat surface's at normal incidence, and the colour is that of its mirror reflection in daylight. They and ε are means over polarisations. The film is free-standing and has that mean ε, and the sunlight is AM1.5G. The sphere is far smaller than the wavelength, and a value for a range is a mean over photon energy.", "These are the figures of the magnetic order that is given, and can change much with that order. The plasma energy and colour can be far off if the moments are false. r²SCAN misplaces the f levels of Eu, so the transitions from or to them are unreliable.", "The lowest plasmon is taken as the first energy at which ε₁ rises through zero with an ε₂ under 2, or under 5 if that zero is sharp. The strongest peak of energy loss can lie far higher. Over 8 eV ε₁ often grazes zero, so the plasmon can be many eV wide, and another zero could have counted. Its energy hasn't been tested against measurement.", "The remaining notes are on the crystal's structure and ground state.", "r²SCAN puts Eu's filled 4f levels too high, which narrows the gap of a compound of divalent Eu or closes it, and its volume can be 5% too small. It also binds trivalent Eu too weakly, by about 0.6 eV for each Eu atom beyond its usual error, in our test against measurement.", "r²SCAN can choose the wrong magnetic order in a metal."], "structure": {"cell": {"a": 10.029, "b": 11.63, "c": 6.029}, "sites": [["Eu", "8j", 0.2326, 0.3706, 0], ["Pt", "4a", 0, 0, 0.25], ["Pt", "8j", 0.1122, 0.6359, 0], ["Si", "4b", 0.5, 0, 0.25], ["Si", "8g", 0, 0.2298, 0.25], ["Si", "8j", 0.149, 0.1114, 0]], "relaxed_in": "r²SCAN", "starting_structure": "a measured one from the Crystallography Open Database"}, "values": {"unscreened_plasma_energy_of_free_electrons_eV": 2.43, "least_unscreened_plasma_energy_over_polarisations_eV": 2.07, "polarisation_of_plasmon_and_onset": "along c", "lowest_plasmon_eV": 17.21, "interband_onset_eV": null, "reflectance_percent": {"450 nm": 43, "550 nm": 43, "633 nm": 47, "650 nm": 49}, "permittivity_at_633_nm": {"ε1": -0.16, "ε2": 13}, "interband_ε2": {"0.5 eV": 77, "0.75 eV": 54, "1 eV": 39, "1.25 eV": 26, "1.5 eV": 19, "2 eV": 13, "3 eV": 12, "5 eV": 9.0}, "plasmonic_quality_−ε1/ε2_at_633_nm": 0.01, "colour_CIELAB": {"L*": 72, "a*": 3, "b*": 1, "C*": 3}, "sunlight_absorbed_by_an_opaque_piece_percent": 46, "daylight_through_a_10_nm_film_percent": 34, "width_of_hyperbolic_range_eV": 0.0, "absorption_of_a_small_sphere_in_water_um2_per_um3": {"400 to 700 nm": 17, "700 to 1350 nm": 6.3}, "mean_interband_ε2_from_800_to_2500_nm": 41}, "ground_state": {"method": "r²SCAN", "program": "dft", "energy_above_hull_meV_per_atom": 0, "magnetic_order": "antiferromagnetic"}, "notes_on_the_results": {"notes": ["The free electrons' plasma energy is 2.43 eV (2.1 along a, 2.4 along b and 2.7 along c). The plasmon is given for light polarised along c, where the crystal conducts best. That polarisation's ε₁ first rises through zero at 2.06 eV, but with an ε₂ of 12 that is too damped to count as a plasmon. The lowest zero that is sharp, or has little loss, is the plasmon at 17.21 eV.", "For light polarised along c, the ε₂ of the transitions between bands is already over 1 at 0.3 eV, the lowest energy that is looked at, so no onset is given. A clear window, in which it stays under 1 just above the plasmon, is looked for only where the plasmon lies under 5 eV.", "At 633 nm, by axis, ε is 1.1 + 14i along a, 0.12 + 13i along b and −1.7 + 13i along c. Depending on the polarisation, it reflects 46% along a, 46% along b and 49% along c, a contrast of 3 points.", "The absorption of a small sphere of it in water has no strong, clear peak between 0.5 and 5 eV, but rises to 51 μm² per μm³ by 5 eV. The sphere's plasmon needs ε₁ near −3.5 and a small ε₂.", "From 5.41 eV to 7.35 eV, ε₁ is negative for one polarisation and positive for another, and that is the widest of several such stretches. But to count as hyperbolic it has to be larger in size than ε₂ in both, and no such range is 0.05 eV wide. Within that stretch it comes nearest at 6.64 eV, where ε is −0.89 + 6.7i along a, −0.79 + 7.2i along b and 1.1 + 6.6i along c.", "The remaining notes are on the crystal's structure and ground state.", "Spin–orbit coupling takes the ground state's density of states at the Fermi level from 0.42 to 0.56 per eV per atom."]}, "run_times": {"this_property": ["r²SCAN single point with independent-particle optics (20 atoms, 288 k-points, 181 empty bands, k·p interpolation between the k-points, spin-polarised): 3.4 h on 16 vCPUs (AMD EPYC)."]}}